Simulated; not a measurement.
{"subject": "Segregation of Ag to the coincidence interface of Mo(110) with N-terminated WC-type TaN(0001)", "series": ["Guests at the coincidence interface of Mo(110) with N-terminated WC-type TaN(0001), in which the guest changes", "Ag at the interfaces of Mo (bcc), in which the other material or the faces that meet changes"], "method": "Plane-wave PAW r²SCAN, at a cutoff of 510 eV, with no spin–orbit coupling, zero-point energy or entropy. The periodic cell has 187 sites and one guest for every 1.05 nm² of the interface, 7.7 Å from its images. Its size is fixed, and its second interface, whose atoms are held, is 12.6 Å away across the Mo. The learned potential PET-MAD proposed forms at the interface from 44 starts. r²SCAN relaxed 7 of those forms, mostly the likeliest to be lowest. The perfect crystal, in a cell of 128 sites, was searched likewise. The starts had the guest both on sites and in holes, and an atom that it replaces goes to the perfect crystal. A guest beside a vacancy wasn't tried, and a large one may lie lower there. Nor was it tried on the sites of the TaN or inside that, where it may lie lower. Relaxations ran to 0.015 eV/Å, looser than the program's default, on 3 k-points with a Gaussian smearing of 0.25 eV. Each energy is a single point on 24 k-points, at a smearing of 0.15 eV, with a search for lower electronic states, extrapolated to no smearing. In those the program solves a few k-points and interpolates to the rest, which isn't its default, and the search's trials take a coarser mesh. The other cells' meshes are about as dense. The other methods are such single points on r²SCAN's lowest structures, scaled to their own volume of Mo: PBEsol (480 eV, lengths × 0.9932) and RPBE (480 eV, lengths × 1.008). Neighbours are an element's atoms up to 1.25 times as far as its nearest. A segregation energy is a form's energy less that of the guest's lowest form in the perfect crystal, so a negative one means that the interface binds it. Whether the guest would dissolve or precipitate isn't tested.", "known_errors": "In our tests on 6 cases at interfaces, twice the area moved the lowest segregation energy by 0.04 eV on average (8% of the mean size, and at most 0.11 eV), and the change in the work of separation by 0.07 eV on average (8% of the mean size, and at most 0.18 eV). Harder searches on other potentials found a form over 0.05 eV lower, in the bulk or at the interface, in none of 20 random cases, and on the faces in 4 of 20. None of those tests had a compound wire or SiO2. ", "lab_check": "Too few measurements could be compared to pass or fail our segregation energies at interfaces. Against the only one, a loosely measured enthalpy at Al's interface with Al₂O₃, r²SCAN bound the guest too weakly, by 57% of the measured size.", "clean_interface": {"method": "r²SCAN", "surface_cells_of_wire_and_partner": [15, 14], "angle_between_their_shortest_lattice_vectors_deg": 0.4, "wire_strain_percent": 0, "partner_principal_strains_percent": [1.4, -0.7], "wire_thickness_A": 12.6, "partner_thickness_A": 10.1, "wire_atoms_in_a_full_layer": 15, "wire_atoms_added_at_the_interface": -1, "wires_outer_layers": [{"atoms": 14, "spacing_from_the_partners_first_layer_A": 1.42}], "pairs_across_the_interface": {"Mo-N": {"shortest_A": 2.14, "within_2.7_A": {"pairs_per_nm2": 39.9, "mean_A": 2.22}}, "Mo-Ta": {"shortest_A": 2.81, "within_3.89_A": {"pairs_per_nm2": 13.3, "mean_A": 2.83}}}, "work_of_separation_J_m2": 5.68, "parted_face": "The faces keep the interface's own arrangement or number of atoms, so they aren't both perfect.", "work_of_adhesion_against_a_perfect_face_J_m2": 5.22, "work_of_parting_one_layer_within_the_wire_J_m2": 5.94, "found_by": "learned potentials' searches over translations and the number of the wire's atoms, with the lowest forms relaxed in r²SCAN. The orientation and termination were chosen, and the interface was kept sharp."}, "in_the_perfect_crystal": [{"form": "in place of Mo", "r²SCAN": {"site_without_the_guest": {"neighbours": "14 Mo at a mean 2.91 Å", "Voronoi_volume_A3": 15.6}, "guest_to_neighbours_A": {"Mo": [2.79, 2.79, 2.79, 2.79, 2.79, 2.79, 2.79, 2.79, 3.11, 3.11, 3.12, 3.12, 3.12, 3.12]}, "guest_Voronoi_volume_A3": 16.3, "largest_move_of_the_host_A": 0.06, "guest_Bader_charge_e": -0.61}}], "at_the_interface": [{"form": "in place of Mo, 3.1 Å from the plane", "such_places_per_nm2": 0.95, "r²SCAN": {"site_without_the_guest": {"neighbours": "13 Mo at a mean 2.90 Å", "Voronoi_volume_A3": 15.9}, "guest_to_neighbours_A": {"Mo": [2.7, 2.73, 2.75, 2.76, 2.76, 2.83, 2.85, 2.99, 3.02, 3.09, 3.09, 3.12, 3.29]}, "guest_Voronoi_volume_A3": 16.6, "largest_move_of_the_host_A": 0.11, "guest_Bader_charge_e": -0.65, "segregation_energy_eV": -0.51}}, {"form": "in place of Mo, 3.0 Å from the plane", "such_places_per_nm2": 0.95, "r²SCAN": {"site_without_the_guest": {"neighbours": "13 Mo at a mean 2.91 Å", "Voronoi_volume_A3": 16.1}, "guest_to_neighbours_A": {"Mo": [2.71, 2.73, 2.76, 2.76, 2.78, 2.83, 2.85, 2.94, 3.09, 3.1, 3.1, 3.11, 3.28]}, "guest_Voronoi_volume_A3": 16.7, "largest_move_of_the_host_A": 0.2, "guest_Bader_charge_e": -0.64, "segregation_energy_eV": -0.5}}, {"form": "in place of Mo, 3.0 Å from the plane", "such_places_per_nm2": 0.95, "r²SCAN": {"site_without_the_guest": {"neighbours": "13 Mo at a mean 2.90 Å", "Voronoi_volume_A3": 15.9}, "guest_to_neighbours_A": {"Mo": [2.69, 2.73, 2.74, 2.76, 2.77, 2.82, 2.86, 2.97, 3.05, 3.07, 3.07, 3.13, 3.28]}, "guest_Voronoi_volume_A3": 16.5, "largest_move_of_the_host_A": 0.15, "guest_Bader_charge_e": -0.65, "segregation_energy_eV": -0.42}}, {"form": "in place of Mo, 3.0 Å from the plane (the roomiest site)", "such_places_per_nm2": 0.95, "r²SCAN": {"site_without_the_guest": {"neighbours": "13 Mo at a mean 2.92 Å", "Voronoi_volume_A3": 16.3}, "guest_to_neighbours_A": {"Mo": [2.72, 2.74, 2.77, 2.77, 2.79, 2.82, 2.84, 2.89, 3.09, 3.12, 3.13, 3.2, 3.26]}, "guest_Voronoi_volume_A3": 16.8, "largest_move_of_the_host_A": 0.26, "guest_Bader_charge_e": -0.63, "segregation_energy_eV": -0.34}}, {"form": "in place of Mo, 3.0 Å from the plane", "such_places_per_nm2": 0.95, "r²SCAN": {"site_without_the_guest": {"neighbours": "13 Mo at a mean 2.90 Å", "Voronoi_volume_A3": 15.9}, "guest_to_neighbours_A": {"Mo": [2.69, 2.73, 2.75, 2.77, 2.8, 2.82, 2.84, 2.92, 3.06, 3.07, 3.12, 3.14, 3.19]}, "guest_Voronoi_volume_A3": 16.5, "largest_move_of_the_host_A": 0.17, "guest_Bader_charge_e": -0.65, "segregation_energy_eV": -0.27}}, {"form": "in place of Mo, 0.7 Å from the plane", "such_places_per_nm2": 0.95, "r²SCAN": {"site_without_the_guest": {"neighbours": "3 N at a mean 2.21 Å, 9 Mo at a mean 2.94 Å and 1 Ta at a mean 2.81 Å", "Voronoi_volume_A3": 13.9}, "guest_to_neighbours_A": {"N": [2.39, 2.44, 2.58], "Mo": [2.6, 2.72, 2.79, 3.01, 3.01, 3.02, 3.04, 3.06, 3.11], "Ta": [2.95]}, "guest_Voronoi_volume_A3": 15.2, "largest_move_of_the_host_A": 0.16, "guest_Bader_charge_e": -0.12, "segregation_energy_eV": -0.11}}, {"form": "in place of Mo, 0.7 Å from the plane (the tightest site)", "such_places_per_nm2": 0.95, "r²SCAN": {"site_without_the_guest": {"neighbours": "3 N at a mean 2.22 Å, 10 Mo at a mean 2.95 Å and 1 Ta at a mean 2.83 Å", "Voronoi_volume_A3": 13.5}, "guest_to_neighbours_A": {"N": [2.45, 2.47, 2.51], "Mo": [2.67, 2.67, 2.89, 2.9, 2.92, 2.96, 2.97, 3.0, 3.05, 3.27], "Ta": [2.97]}, "guest_Voronoi_volume_A3": 14.9, "largest_move_of_the_host_A": 0.15, "guest_Bader_charge_e": -0.17, "segregation_energy_eV": 0.32}}], "lowest_form": {"segregation_energy_eV": {"r²SCAN": -0.51, "PBEsol": -0.48, "RPBE": -0.46}, "agreement": "The methods agree on the sign. In r²SCAN, PBEsol and RPBE the interface binds the guest. They span 0.05 eV, or 10% of the largest."}, "cohesion": {"method": "The cell is parted between its two materials by 13 Å of vacuum, with a dipole correction, and relaxed. The change in the work of separation is the guest's energy on the faces less that in its lowest form at the interface (Rice and Wang's measure), so a positive one strengthens it and a negative one embrittles it. This is ideal brittle parting, with no plasticity, and it matters only as far as the guest gathers there. r²SCAN relaxed 6 forms on the faces, all but one from the potential. Some places that would also draw an added Mo atom out of the perfect crystal aren't counted for an added guest. The two materials stay joined at the cell's second interface.", "lab_check": "This sort missed its lab check, of the sign of a guest's effect on adhesion. With the guest in the lowest form that counted on either face, r²SCAN (in some cases r²SCAN+rVV10) had the right sign in 12 of 13 cases where it lowers a measured adhesion, and in 6 of 11 where it raises one (3 of 11 before we found values on oxides' faces unsound, and stopped counting them). With the guest kept on the wire's face those were 9 of 13 and 9 of 11. Most of the measurements are loose, and a bare face can be far more reactive than a real one.", "doubts": ["Some of these results are doubtful; see the notes after them."], "with_the_guest_on_the_face_of_the_wire": {"form": "in place of Mo, in the outermost plane of the face of Mo", "r²SCAN": {"site_without_the_guest": {"neighbours": "8 Mo at a mean 2.81 Å"}, "guest_off_that_site_A": 0.53, "guest_to_neighbours_A": {"Mo": [2.79, 2.88, 2.95, 2.97, 2.99, 3.01, 3.14]}, "largest_move_of_the_host_A": 0.09, "guest_Bader_charge_e": -0.51, "change_in_work_function_eV": -0.03, "segregation_energy_eV": -2.36}, "change_in_work_of_separation_eV_per_guest": {"r²SCAN": -1.85, "PBEsol": -1.76, "RPBE": -1.9}}, "with_the_guest_on_the_face_of_the_other_material": {"form": "added, 1.6 Å beyond the outermost plane of the face of TaN", "r²SCAN": {"guest_to_neighbours_A": {"N": [2.35, 2.36, 2.36], "Ta": [3.22, 3.22, 3.31]}, "largest_move_of_the_host_A": 0.06, "guest_Bader_charge_e": 0.73, "change_in_work_function_eV": -1.18}}, "notes_on_the_results": {"doubts": ["So its faces are metastable, and the value of a guest that disturbs them is unsure by up to about 1.5 eV."]}}, "structure": {"about": "The lowest form at the interface, relaxed in r²SCAN, in Å, from the guest outwards. The interface is normal to z.", "cell": [[0.0, 7.718, 0.0], [-13.643, 0.0, 0.0], [0.611, 1.803, 22.695]], "atoms": "Ag 0.00 0.00 0.00; Mo -1.32 -0.27 2.34; Mo 2.73 -0.03 0.06; Mo 0.85 1.26 -2.29; Mo 0.86 -2.62 -0.01; Mo -1.01 2.57 -0.03; Mo -1.00 -1.39 -2.25; Mo -2.85 -0.16 0.10; Mo 1.66 -1.04 2.27; Mo 0.68 1.83 2.31; Mo 1.72 -1.33 -2.19; Mo 1.73 2.56 0.04; Mo -1.87 1.17 -2.21; Mo -1.89 -2.70 0.01; Mo -0.26 -3.11 2.32; N -0.01 -1.41 3.71; N -1.01 1.40 3.71; Mo -2.24 2.57 2.32; N 1.97 0.78 3.70; Mo 3.56 1.21 -2.17; Mo -3.73 2.39 0.01; Mo 3.57 -2.62 0.08; Mo 3.62 1.29 2.29; Mo -0.08 -0.06 -4.47; Mo -3.70 -1.41 -2.20; Mo -0.08 -3.94 -2.24; Mo -3.23 -2.35 2.34; N -2.94 -0.73 3.74; Mo -4.23 0.45 2.32; N 2.95 -1.96 3.70; Mo 4.50 2.49 0.09; Mo 2.64 -0.09 -4.42; Mo 4.47 -1.38 -2.17; N 1.00 3.53 3.69; Mo -0.99 2.52 -4.47; Mo 2.65 -3.93 -2.20; Mo -4.61 1.17 -2.19; Mo 0.83 -2.64 -4.45; Mo -2.80 -0.06 -4.44; Ta -1.30 -0.25 5.13; Mo 2.67 3.98 2.29; Mo 4.60 -1.40 2.31; Mo -2.80 -3.97 -2.23; Mo 1.74 2.50 -4.45; Mo -4.63 -2.77 0.01; Mo 5.41 -0.13 0.08; Ta 1.63 -0.84 5.11; N -1.98 -3.53 3.73; Ta 0.65 1.92 5.12; Mo -1.89 -2.63 -4.47; Mo -5.54 -0.20 0.02; N -3.92 2.04 3.75; Ta -0.33 -3.03 5.13; Ta -2.28 2.52 5.14; N 4.90 0.30 3.74; N 3.93 3.02 3.73; Mo 3.54 -2.66 -4.39; Mo -3.69 2.48 -4.42; Ta 3.58 1.39 5.13; Mo -5.19 3.21 2.32; Ta -3.25 -2.42 5.15; Ta -4.23 0.35 5.15; N 0.01 -1.36 6.56; Mo 4.46 2.46 -4.39; Mo 6.28 1.17 -2.17; N -0.97 1.40 6.57; N -4.88 -2.92 3.75; Mo -6.15 -1.77 2.32; Mo -6.42 2.38 0.05; Mo 0.85 1.20 -6.71; Mo 6.32 -2.74 0.07; N 1.96 0.84 6.56; Mo -0.97 -1.33 -6.71; Mo -4.61 -2.67 -4.40; Mo 5.37 -0.12 -4.36; Mo -6.44 -1.41 -2.17; N -5.84 -0.17 3.75; Mo 6.51 0.94 2.32; Ta 4.56 -1.35 5.14; Mo 5.37 -3.96 -2.16; Mo 5.56 3.64 2.31; Mo -5.52 -0.12 -4.39; Mo 1.75 -1.41 -6.70; Ta 2.61 4.13 5.12; Mo -1.88 1.25 -6.72; Mo -5.53 -3.99 -2.19; N -2.92 -0.78 6.59; N 5.88 -2.42 3.74; N 2.93 -1.91 6.57; N 0.99 3.59 6.56; Mo 3.57 1.10 -6.64; Mo -3.73 -1.33 -6.70; Mo -0.06 -3.92 -6.72; N -3.90 1.98 6.60; Ta -5.20 3.10 5.16; N -1.95 4.17 6.58; Mo 4.45 -1.50 -6.57; Ta -1.29 -0.26 8.01; Mo 6.29 -2.70 -4.36; Mo -6.43 2.45 -4.38; Ta 1.63 -0.81 8.00; N 6.84 2.57 3.75; N 4.89 0.31 6.59; Mo -4.66 1.22 -6.67; Mo -2.80 -3.89 -6.70; N 3.91 3.06 6.58; Mo 2.67 -4.02 -6.69; Ta -6.17 -1.86 5.16; Ta 0.66 1.94 8.00; Ta 6.50 0.88 5.16; Ta 5.53 3.63 5.15; Ta -0.31 -3.02 8.00; Ta -2.27 2.51 8.02; N -4.87 -2.98 6.61; N -5.85 -0.22 6.61; Ta 3.58 1.41 8.02; Mo 0.01 0.02 -8.97; Ta -3.24 -2.45 8.03; Ta -4.22 0.31 8.04; N 5.86 -2.44 6.60; Mo 6.28 1.12 -6.58; Mo -2.84 0.07 -8.84; Mo -6.46 -1.42 -6.56; Ta 4.56 -1.34 8.03; Mo 2.77 -0.29 -8.94; Ta 2.61 4.16 8.01; Mo 0.96 -2.67 -8.96; Mo -0.93 2.68 -8.97; Mo 5.35 -4.06 -6.59; Mo 1.90 2.37 -8.96; Mo -1.89 -2.42 -8.95; Mo -5.55 -3.95 -6.59; N 0.02 -1.37 9.42; N -0.95 1.39 9.43; N 1.96 0.85 9.44; N 6.83 2.53 6.61; Mo -3.69 2.63 -8.81; N -2.90 -0.80 9.44; Ta -5.19 3.07 8.06; N 2.93 -1.89 9.45; Mo 3.72 -2.95 -8.92; N 0.99 3.60 9.43; Mo 4.65 2.11 -8.88; Mo 5.37 -0.43 -8.73; Mo -4.62 -2.58 -8.80; Ta -6.17 -1.88 8.06; Ta 6.50 0.87 8.07; N -3.88 1.96 9.47; Ta 5.53 3.63 8.05; N -1.93 4.15 9.43; Mo -5.61 -0.07 -8.86; N 1.30 -0.97 -10.40; N -1.53 -0.47 -10.44; N 0.36 1.76 -10.41; N 4.88 0.34 9.48; N 3.90 3.08 9.46; N -0.58 -3.23 -10.42; Ta -1.26 -0.28 10.88; N 3.21 1.33 -10.40; Ta 1.62 -0.81 10.88; N -2.48 2.33 -10.50; Ta 0.65 1.93 10.88; N -4.87 -3.00 9.48; Mo -6.35 2.51 -8.80; N -5.84 -0.23 9.50; Mo 6.36 -2.82 -8.78; N 2.26 -3.68 -10.39; N 4.15 -1.39 -10.39; N -3.44 -2.62 -10.52; N -4.40 0.16 -10.50; Ta -2.22 2.48 10.90; N 5.85 -2.42 9.49; Ta 3.54 1.45 10.90; Ta -3.19 -2.47 10.90; Ta -4.17 0.30 10.94; Ta -0.30 4.68 10.87; Ta 4.52 -1.29 10.92; Ta 2.58 4.18 10.89; N 6.82 2.53 9.51; N 6.16 0.80 -10.32; N -5.36 2.90 -10.51; N 5.12 -4.13 -10.38; N -6.36 -2.05 -10.44; Ta -5.17 3.07 10.96; Ta -6.15 -1.89 10.98; Ta 5.50 3.67 10.95; Ta 6.50 0.90 10.99"}, "run_times": ["relaxations with the learned potential PET-MAD, which propose the guest's sites, 3 runs (128 to 187 atoms): 97 to 344 s each on 16 vCPUs (AMD EPYC, Intel Xeon).", "r²SCAN relaxation, 13 runs (128 to 187 atoms): 151 to 1,048 s each on 8 vCPUs (AMD EPYC, AMD EPYC 9755, Intel Xeon).", "r²SCAN single point, with a search for lower electronic states, in the DFT code, 3 runs (128 to 187 atoms): 35 to 198 s each on one H200.", "r²SCAN single point, with a search for lower electronic states, in the DFT code (128 atoms): 485 s on 16 vCPUs (Intel Xeon).", "PBEsol stresses of the perfect crystal, for its lattice, in the DFT code (1 atoms): 5 s on 16 vCPUs (AMD EPYC).", "PBEsol single point, with a search for lower electronic states, in the DFT code, 2 runs (128 atoms): 269 to 302 s each on 16 vCPUs (AMD EPYC, Intel Xeon).", "RPBE stresses of the perfect crystal, for its lattice, in the DFT code (1 atoms): 4 s on 16 vCPUs (AMD EPYC).", "RPBE single point, with a search for lower electronic states, in the DFT code, 2 runs (128 atoms): 164 to 910 s each on 16 vCPUs (AMD EPYC, Intel Xeon).", "r²SCAN single point, with a search for lower electronic states, in the DFT code, 11 runs (187 to 188 atoms): 59 to 286 s each on one H100.", "PBEsol single point, with a search for lower electronic states, in the DFT code, 5 runs (187 to 188 atoms): 29 to 54 s each on one H100.", "PBEsol single point, with a search for lower electronic states, in the DFT code, 2 runs (187 atoms): 28 to 43 s each on one H200.", "RPBE single point, with a search for lower electronic states, in the DFT code, 5 runs (187 to 188 atoms): 31 to 61 s each on one H100.", "RPBE single point, with a search for lower electronic states, in the DFT code, 2 runs (187 atoms): 34 to 50 s each on one H200.", "r²SCAN relaxation (187 atoms): 22 s on one H200.", "r²SCAN relaxation, 7 runs (187 to 188 atoms): 506 to 1,354 s each on 16 vCPUs (AMD EPYC, AMD EPYC 9755, Intel Xeon, Intel Xeon 6975P-C).", "r²SCAN relaxation, 3 runs (187 to 188 atoms): 26 to 35 s each on one H100."]}